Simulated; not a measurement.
{"formula": "Be2Ge2As3P", "space_group": "C2", "property": "vacancy", "of": {"defect": "As vacancy", "site": ["As", "4c", 0.2501, 0.2428, 0.2199], "charge": 0}, "method": {"name": "r²SCAN supercell, relaxed in a fixed cell", "program": "dft", "known_error": "In 25 pure metals the vacancy's energy was 0.3 eV from the measured one on average and up to 1.1 eV off, and five vacancies other than O's in compounds with a gap were 0.2 to 1.1 eV too low; no alloy or metallic compound was checked, and of magnetic compounds only two oxides, whose O vacancies were 0.3 and 0.9 eV too high."}, "notes": ["It is in a supercell of 64 atoms that repeats every 10.7 Å.", "In the compound the chemical potential of As is at most its element's, and wherever it is lower, the vacancy costs less by as much.", "Only the neutral defect was calculated, though in a crystal with a gap a charged one may cost less.", "An element's sites are numbered in the order in which the structure lists them."], "structure": {"cell": {"a": 11.984, "b": 5.35, "c": 5.342, "beta": 116.46}, "sites": [["Be", "4c", 0.1216, 0, 0.8631], ["Ge", "4c", 0.1235, 0.4864, 0.379], ["As", "2a", 0, 0.7696, 0], ["As", "4c", 0.2501, 0.2428, 0.2199], ["P", "2b", 0, 0.2189, 0.5]], "relaxed_in": "r²SCAN", "starting_structure": "a calculated one from the Open Quantum Materials Database"}, "values": {"formation_energy_with_its_atom_put_in_its_element_eV": 2.64, "the_same_with_no_atom_moved_eV": 3.34, "element_as": "black As (space group Cmce, not its usual form)", "change_of_net_moment_muB": null}, "ground_state": {"method": "r²SCAN", "program": "dft", "energy_above_hull_meV_per_atom": 3, "magnetic_order": "none"}, "notes_on_the_results": {"notes": ["Of the sites that DFT relaxed, the cheapest is As2.", "Relaxing moves the nearest atoms: 2 Be by 0.31 Å outwards; 2 Ge by 0.34 Å inwards. The only distance that shortens by 0.4 Å or more, to under 3.6 Å, is Ge–Ge, from 3.81 to 3.27 Å.", "It has no moment in this cell, where both spins share an odd number of electrons equally, though a lone vacancy would have at least one unpaired. The crystal's gap in r²SCAN is 0.93 eV, and the vacancy leaves 1.0 electrons in it, about 0.2 eV above the valence band, and 1.0 empty states in it, about 0.2 eV above the valence band.", "A learned potential (PET-OMat) gave DFT its first guesses, and found no other low minimum by pushing the atoms around this vacancy. From the undistorted crystal, DFT reached the same energy. Also relaxed: As1, 0.03 eV higher (its largest move is Be's 0.35 Å and its shortest new contact is Ge–Ge at 3.24 Å).", "The remaining notes are on the crystal's structure and ground state.", "At its size, the gap in r²SCAN is typically 20 to 40% too narrow, by our tests, and can be under half the real one."]}, "run_times": {"this_property": ["The learned potential PET-OMat, relaxations of a supercell with a vacancy (63 atoms, 2 defect positions): 39 s on 16 vCPUs (AMD EPYC).", "r²SCAN relaxation in a fixed cell, 7 runs (9 k-points): from 34 s (64 atoms, 4 steps) to 84 s (63 atoms, spin-polarised, 4 steps) on 16 vCPUs (Intel Xeon), summing to 7.2 min.", "r²SCAN single point, 12 runs (63 atoms): from 33 s (9 k-points) to 2.2 min (36 k-points, spin-polarised) on 16 vCPUs, summing to 13 min.", "r²SCAN single point, 2 runs (8 atoms): 17 s (72 k-points) and 19 s (288 k-points) on 4 vCPUs.", "Together these used 5.6 vCPU-hours.", "Its runs, timed or not, include those on the perfect crystal, but not any shared ones behind its element's energy."]}}